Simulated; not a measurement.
{"formula": "YbVO4", "space_group": "I4_1/amd", "property": "a calculation that gave no result", "of": "the optical frequencies, with the atoms that move in each", "method": {"name": "lattice dynamics at Γ, starting from the crystal as relaxed in r²SCAN", "program": "our DFT code", "in_general": "The harmonic frequencies at the zone centre of the primitive cell are calculated in the ground state's own method and magnetic order, for a metal or an insulator. They leave out the longitudinal shift, anharmonicity and the rest of the zone, so they can't show that a crystal is stable. Against 15 or more crystals' measurements, r²SCAN's and HSE06's highest frequency was typically 2 or 3% off, more if soft. Our DFT code gives the force constants, or VASP the forces on displaced atoms, from which our own scripts take them. The scripts impose the crystal's symmetry and the acoustic sum rule, and find the modes."}, "notes": ["Its times may leave out other runs that it had begun."], "structure": {"origin_choice": 2, "cell": {"a": 7.039, "c": 6.226}, "sites": [["Yb", "4a", 0, 0.75, 0.125], ["V", "4b", 0, 0.25, 0.375], ["O", "16h", 0, 0.0638, 0.1997]], "relaxed_in": "r²SCAN", "starting_structure": "a calculated one from the Materials Project"}, "notes_on_the_results": {"notes": ["The electrons, or their response, did not reach self-consistency."]}, "run_times": {"this_calculation": ["Our DFT code, r²SCAN finite-difference Γ-point phonons with their ground state, with its SCF unconverged, 2 runs (48 atoms, 48 k-points, spin-polarised): 6.3 to 11 min each on 16 vCPUs (AMD EPYC)."]}}